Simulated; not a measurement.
{"formula": "InP", "space_group": "P6_3mc", "property": "Seebeck coefficient against doping and temperature", "of": {"carriers": "electrons"}, "method": {"name": "Boltzmann equation at a constant relaxation time, on r²SCAN's bands with spin–orbit coupling and without rVV10", "program": "The DFT code and BoltzTraP2 26.3.1"}, "notes": ["BoltzTraP2 interpolated the bands from 87 k-points that symmetry leaves distinct, and misses further points near the edges by about 2 meV.", "Each mass is that of one parabolic band with as many electrons and the same conductivity or Seebeck coefficient.", "The values without an axis are for grains of all orientations side by side.", "While one sign of carrier conducts, the coefficient depends on how the relaxation time changes with energy, and not on its length. The second set of values has scattering in proportion to the density of states, which in doped crystals missed measurements by more, nearly always falling short, and sometimes had the wrong sign.", "Doping only moves the Fermi level in the static crystal's bands, which is crude at 10²¹ per cm³. Phonon drag and polarons are left out, and whether the crystal can be so doped or so heated isn't calculated.", "The remaining notes are on the crystal's structure and ground state.", "The gap in r²SCAN+rVV10 is typically 20 to 30% too narrow, by our tests."], "caution": "Some of these results are doubtful; see the notes after them.", "structure": {"cell": {"a": 4.155, "c": 6.82}, "sites": [["In", "2b", "1/3", "2/3", 0], ["P", "2b", "1/3", "2/3", 0.3745]], "relaxed_in": "r²SCAN+rVV10", "starting_structure": "a calculated one from the Open Quantum Materials Database"}, "values": {"net_doping_per_cm3": [1e+18, 1e+19, 1e+20, 1e+21], "seebeck_coefficient_microvolt_per_K": {"300 K": [-191, -62, null, null], "600 K": [-282, -119, -73, null], "900 K": [-349, -177, -120, null]}, "seebeck_coefficient_with_scattering_by_density_of_states_microvolt_per_K": {"300 K": [-141, -30, null, null], "600 K": [-221, -64, 22, null], "900 K": [-273, -97, 19, null]}, "seebeck_coefficient_by_axis_microvolt_per_K": {"a": {"300 K": [-191, -61, null, null], "600 K": [-281, -118, -83, null], "900 K": [-351, -181, -129, null]}, "c": {"300 K": [-191, -65, null, null], "600 K": [-283, -120, -51, null], "900 K": [-346, -171, -99, null]}}, "conductivity_over_relaxation_time_1e18_per_ohm_m_s": {"300 K": [0.29, 2.5, null, null], "600 K": [0.26, 2.3, 14, null], "900 K": [0.23, 2.1, 14, null]}, "conductivity_over_relaxation_time_by_axis_1e18_per_ohm_m_s": {"a": {"300 K": [0.27, 2.3, null, null], "600 K": [0.25, 2.2, 15, null], "900 K": [0.22, 2.0, 14, null]}, "c": {"300 K": [0.32, 2.8, null, null], "600 K": [0.3, 2.7, 13, null], "900 K": [0.26, 2.4, 13, null]}}, "undoped_seebeck_coefficient_microvolt_per_K": {"600 K": -752, "900 K": -484}, "undoped_seebeck_coefficient_with_scattering_by_density_of_states_microvolt_per_K": {"600 K": -945, "900 K": -622}, "undoped_seebeck_coefficient_by_axis_microvolt_per_K": {"a": {"600 K": -714, "900 K": -462}, "c": {"600 K": -818, "900 K": -523}}, "undoped_conductivity_over_relaxation_time_1e18_per_ohm_m_s": {"600 K": 5.6e-05, "900 K": 0.0043}, "undoped_conductivity_over_relaxation_time_by_axis_1e18_per_ohm_m_s": {"a": {"600 K": 5.4e-05, "900 K": 0.004}, "c": {"600 K": 6.1e-05, "900 K": 0.0047}}, "undoped_carriers_of_each_sign_per_cm3": {"600 K": 190000000000000.0, "900 K": 1.6e+16}, "fermi_level_above_the_conduction_band_bottom_eV": {"300 K": [0.02, 0.17, null, null], "600 K": [-0.03, 0.15, 0.49, null], "900 K": [-0.11, 0.11, 0.45, null]}, "conductivity_mass_in_electron_masses": {"300 K": [0.097, 0.11, null, null], "600 K": [0.11, 0.12, 0.2, null], "900 K": [0.12, 0.13, 0.21, null]}, "seebeck_mass_in_electron_masses": {"300 K": [0.089, 0.099, null, null], "600 K": [0.095, 0.1, 0.27, null], "900 K": [0.11, 0.12, 0.32, null]}, "highest_power_factor_over_relaxation_time_1e10_W_per_m_K2_s": {"300 K": 1.8, "600 K": 8.1, "900 K": 26}, "doping_at_that_power_factor_per_cm3": {"300 K": 1e+20, "600 K": 1e+20, "900 K": 1e+20}, "seebeck_coefficient_at_that_power_factor_microvolt_per_K": {"300 K": -36, "600 K": -73, "900 K": -121}, "with_a_coefficient_of_at_least_100_microvolt_per_K": {"highest_power_factor_over_relaxation_time_1e10_W_per_m_K2_s": {"300 K": 1.2, "600 K": 3.3}, "doping_at_that_power_factor_per_cm3": {"300 K": 2e+18, "600 K": 9e+18}, "seebeck_coefficient_at_that_power_factor_microvolt_per_K": {"300 K": -133, "600 K": -123}}, "gap_of_these_bands_eV": 1.14}, "ground_state": {"method": "r²SCAN+rVV10", "program": "dft", "energy_above_hull_meV_per_atom": 0, "magnetic_order": "none"}, "notes_on_the_results": {"notes": ["The bands have a gap of 1.14 eV, against a gap of 1.16 eV without spin–orbit coupling.", "Within 0.3 eV of their bottom, the conduction bands have minima at Γ (one valley).", "The undoped values hang on the gap, and the coefficient above all on the assumption that electrons and holes have the same relaxation time. At 600 and 900 K they hold only for a perfect crystal, since a real one's defects can outnumber so few carriers. At 600 K the coefficient can be tens of μV/K off, since the sums count no state over 18 kT from the Fermi level. At 300 K the gap is too wide for the sums to give them.", "A null Seebeck coefficient at one doping is where the Fermi level would lie over 0.5 eV beyond the gap, which wasn't calculated.", "The highest power factor is sought among the dopings of 10¹⁷ to 10²¹ per cm³ that give the coefficient the carriers' own sign, and leave the Fermi level within 0.5 eV of the gap. At 300, 600 and 900 K it is still rising at one of those limits. At 300 and 600 K its coefficient is under 100 μV/K in size, so the carriers' own conduction of heat would leave a poor thermoelectric."], "on_the_method": {"known_error": "In our only tests with gaps over 1 eV in r²SCAN, on three oxides and TiCoSb, whose gaps reach 2.2 eV, it fell short of all 14 measured coefficients, typically by a third."}}, "run_times": {"this_property": ["r²SCAN single point, 2 runs (4 atoms): 5 s (144 k-points) and 6 s (486 k-points) on 4 vCPUs (AMD EPYC).", "r²SCAN single point with band energies, 2 runs (4 atoms, 144 k-points): 8 s (bands at 64 k-points) and 9 s (bands at 3 k-points) on 4 vCPUs.", "r²SCAN+SOC single point with band energies, 4 runs (4 atoms, 144 k-points): from 23 s (bands at 13 k-points) to 39 s (bands at 40 k-points) on 4 vCPUs (Intel Xeon), summing to 2.1 min.", "BoltzTraP2, band interpolation and Boltzmann transport (4 atoms, 14 bands, 87 irreducible k-points): 28 s on 4 vCPUs (AMD EPYC).", "BoltzTraP2, band interpolation and search for valleys (4 atoms, 14 bands, 87 irreducible k-points): 20 s on 4 vCPUs (AMD EPYC).", "Together these used 13 vCPU-minutes."]}}